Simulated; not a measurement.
{"formula": "K2Bi2SnS6", "space_group": "C2/m", "property": "Bader charges", "method": {"name": "r²SCAN+rVV10, with Bader's analysis of the density", "program": "our DFT code", "known_error": "In our tests on over 100 crystals, our DFT code's and VASP's mean charges of an element differed by 0.01 e in the median, and by about 0.3 e at most, in perchlorates, where our DFT code's match a calculation with all the electrons."}, "notes": ["A Bader charge is not an oxidation state: in a salt it's usually smaller, and in an alloy it also counts how the atoms share the space.", "Our own script averages the atoms' charges, and gives any maximum of the density on a bond between two like atoms of a non-metal or metalloid to those atoms.", "The values leave out spin–orbit coupling.", "The remaining notes are on the crystal's structure and ground state.", "With spin–orbit coupling a gap in r²SCAN+rVV10 is usually too narrow, so it needn't be nearer the real one than the gap without."], "caution": "The crystal's structure or ground state is in some doubt; see the notes after the results.", "values": {"mean_charges_e": {"K": 0.82, "Bi": 1.37, "Sn": 1.71, "S": -1.02}, "mean_basin_volumes_Å3": {"K": 21.9, "Bi": 22.1, "Sn": 14.7, "S": 32.3}}, "structure": {"cell": {"a": 6.916, "b": 11.818, "c": 7.842, "beta": 107.89}, "sites": [["K", "4g", 0, 0.1747, 0], ["Bi", "4h", 0, 0.3318, 0.5], ["Sn", "2c", 0, 0, 0.5], ["S", "4i", 0.2287, 0, 0.299], ["S", "8j", 0.2257, 0.1547, 0.7033]], "relaxed_in": "r²SCAN+rVV10", "starting_structure": "a calculated one from the Alexandria database"}, "ground_state": {"method": "r²SCAN+rVV10", "program": "our DFT code", "energy_above_hull_meV_per_atom": 14, "magnetic_order": "none"}, "notes_on_the_results": {"notes": ["The basins leave out 3% of the cell, where the density is under 0.001 electrons per bohr³.", "The remaining notes are on the crystal's structure and ground state.", "Spin–orbit coupling narrows the gap in r²SCAN+rVV10 little, if at all. In our tests on such compounds of Pb, Bi or Po, that gap was typically 20 to 30% narrower than HSE06's, which may itself be too wide."]}, "run_times": {"this_property": ["Our DFT code, r²SCAN+rVV10 single point with Bader charges (11 atoms, 160 k-points): 16 s on 16 vCPUs (Intel Xeon)."]}}